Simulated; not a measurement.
{"series": "Ions by the loss of X from GeIX2, in the gas", "what_changes": "the ligand X", "about": "These values are gathered from the members' own records, and the series may have further members that aren't given here. A pair of members is compared in the methods that have both. The methods disagree on it if two put it in opposite orders, each by more than any stated margin, and it's otherwise too close to tell if one is within that margin. Signs are counted likewise. A percentage is null where the mean size is within the margin. Agreement between methods doesn't show that they're right.", "quantities": [{"quantity": "the threshold at 0 K of dissociative attachment, with the electron on what is lost, in eV", "methods_and_checks": ["A threshold is the least energy that an electron has to bring for the parts at rest, with no barrier or resonance calculated, and a negative one means that the step gives out energy. Single points in PySCF, in a triple-zeta basis with diffuse functions (quadruple zeta for CCSD(T)), on ωB97X-D3(BJ) structures, with a shared spin–orbit shift and, unless the value is vertical, zero-point energy. A member may never have been made. Each ion has the lowest form that any start reached. Other isomers weren't searched for, and may lie lower. Thresholds of attachment aren't checked against measurements."], "members": [{"member": "e⁻ + GeH2I → GeHI + H⁻ (X = H)", "ωB97M-V": 1.13, "PBE0-D3(BJ)": 1.36, "r²SCAN-D4": 1.38, "B2GP-PLYP-D3(BJ)": 1.38, "CCSD(T)": 1.23}, {"member": "e⁻ + GeMe2I → GeMeI + CH3⁻ (X = Me)", "ωB97M-V": 1.67, "PBE0-D3(BJ)": 1.87, "r²SCAN-D4": 1.86, "B2GP-PLYP-D3(BJ)": 1.78, "CCSD(T)": 1.69}, {"member": "e⁻ + GeCl2I → GeClI + Cl⁻ (X = Cl)", "ωB97M-V": -1.52, "PBE0-D3(BJ)": -1.34, "r²SCAN-D4": -1.3, "B2GP-PLYP-D3(BJ)": -1.44, "CCSD(T)": -1.48}, {"member": "e⁻ + GeBr2I → GeBrI + Br⁻ (X = Br)", "ωB97M-V": -1.75, "PBE0-D3(BJ)": -1.56, "r²SCAN-D4": -1.53, "B2GP-PLYP-D3(BJ)": -1.64, "CCSD(T)": -1.74}], "agreement": {"margin": 0.05, "all methods": {"on_each_member's_sign": {"agree": 4, "disagree": 0}, "on_each_pair's_order": {"agree": 6, "disagree": 0}}, "PBE0-D3(BJ) against ωB97M-V": {"on_each_member's_sign": {"agree": 4, "disagree": 0}, "on_each_pair's_order": {"agree": 6, "disagree": 0}, "mean_difference": 0.2, "mean_absolute_difference_as_percent_of_the_mean_size": 13.2, "mean_absolute_difference_in_changes_between_members_as_percent_of_their_mean_size": 1.2}, "r²SCAN-D4 against ωB97M-V": {"on_each_member's_sign": {"agree": 4, "disagree": 0}, "on_each_pair's_order": {"agree": 6, "disagree": 0}, "mean_difference": 0.22, "mean_absolute_difference_as_percent_of_the_mean_size": 14.5, "mean_absolute_difference_in_changes_between_members_as_percent_of_their_mean_size": 1.4}, "B2GP-PLYP-D3(BJ) against ωB97M-V": {"on_each_member's_sign": {"agree": 4, "disagree": 0}, "on_each_pair's_order": {"agree": 6, "disagree": 0}, "mean_difference": 0.138, "mean_absolute_difference_as_percent_of_the_mean_size": 9.1, "mean_absolute_difference_in_changes_between_members_as_percent_of_their_mean_size": 4.0}, "CCSD(T) against ωB97M-V": {"on_each_member's_sign": {"agree": 4, "disagree": 0}, "on_each_pair's_order": {"agree": 6, "disagree": 0}, "mean_difference": 0.0425, "mean_absolute_difference_as_percent_of_the_mean_size": 2.8, "mean_absolute_difference_in_changes_between_members_as_percent_of_their_mean_size": 2.2}}}, {"quantity": "the threshold at 0 K of dissociative ionisation, in eV", "methods_and_checks": ["A threshold is the least energy that an electron has to bring for the parts at rest, with no barrier or resonance calculated, and a negative one means that the step gives out energy. Single points in PySCF, in a triple-zeta basis with diffuse functions (quadruple zeta for CCSD(T)), on ωB97X-D3(BJ) structures, with a shared spin–orbit shift and, unless the value is vertical, zero-point energy. A member may never have been made. Each ion has the lowest form that any start reached. Other isomers weren't searched for, and may lie lower. The check that follows covers only the members that are marked as within it. On 16 measured thresholds of dissociative ionisation (of halomethanes, three hydrides and three carbonyls), ωB97M-V is off by a mean of 0.25 eV (2.1%), which passes the limit of 3% that was set beforehand, as do its trends."], "members": [{"member": "e⁻ + GeH2I → GeHI⁺ + H + 2 e⁻ (X = H)", "ωB97M-V": 10.83, "PBE0-D3(BJ)": 10.77, "r²SCAN-D4": 10.85, "B2GP-PLYP-D3(BJ)": 10.73, "CCSD(T)": 10.88}, {"member": "e⁻ + GeMe2I → GeMeI⁺ + CH3 + 2 e⁻ (X = Me)", "ωB97M-V": 10.17, "PBE0-D3(BJ)": 10.12, "r²SCAN-D4": 10.0, "B2GP-PLYP-D3(BJ)": 10.1, "CCSD(T)": 10.21}, {"member": "e⁻ + GeCl2I → GeClI⁺ + Cl + 2 e⁻ (X = Cl)", "ωB97M-V": 11.5, "PBE0-D3(BJ)": 11.52, "r²SCAN-D4": 11.57, "B2GP-PLYP-D3(BJ)": 11.44, "CCSD(T)": 11.48}, {"member": "e⁻ + GeBr2I → GeBrI⁺ + Br + 2 e⁻ (X = Br)", "ωB97M-V": 10.75, "PBE0-D3(BJ)": 10.87, "r²SCAN-D4": 10.91, "B2GP-PLYP-D3(BJ)": 10.78, "CCSD(T)": 10.78}], "agreement": {"margin": 0.05, "all methods": {"on_each_member's_sign": {"agree": 4, "disagree": 0}, "on_each_pair's_order": {"agree": 5, "disagree": 1}}, "PBE0-D3(BJ) against ωB97M-V": {"on_each_member's_sign": {"agree": 4, "disagree": 0}, "on_each_pair's_order": {"agree": 5, "disagree": 1}, "mean_difference": 0.0075, "mean_absolute_difference_as_percent_of_the_mean_size": 0.6, "mean_absolute_difference_in_changes_between_members_as_percent_of_their_mean_size": 15.0}, "r²SCAN-D4 against ωB97M-V": {"on_each_member's_sign": {"agree": 4, "disagree": 0}, "on_each_pair's_order": {"agree": 5, "disagree": 1}, "mean_difference": 0.02, "mean_absolute_difference_as_percent_of_the_mean_size": 1.0, "mean_absolute_difference_in_changes_between_members_as_percent_of_their_mean_size": 25.6}, "B2GP-PLYP-D3(BJ) against ωB97M-V": {"on_each_member's_sign": {"agree": 4, "disagree": 0}, "on_each_pair's_order": {"agree": 5, "disagree": 0, "too_close_to_tell": 1}, "mean_difference": -0.05, "mean_absolute_difference_as_percent_of_the_mean_size": 0.6, "mean_absolute_difference_in_changes_between_members_as_percent_of_their_mean_size": 9.8}, "CCSD(T) against ωB97M-V": {"on_each_member's_sign": {"agree": 4, "disagree": 0}, "on_each_pair's_order": {"agree": 6, "disagree": 0}, "mean_difference": 0.025, "mean_absolute_difference_as_percent_of_the_mean_size": 0.3, "mean_absolute_difference_in_changes_between_members_as_percent_of_their_mean_size": 5.4}}}, {"quantity": "the threshold at 0 K of dissociative attachment, with the electron on what remains, in eV", "methods_and_checks": ["A threshold is the least energy that an electron has to bring for the parts at rest, with no barrier or resonance calculated, and a negative one means that the step gives out energy. Single points in PySCF, in a triple-zeta basis with diffuse functions (quadruple zeta for CCSD(T)), on ωB97X-D3(BJ) structures, with a shared spin–orbit shift and, unless the value is vertical, zero-point energy. A member may never have been made. Each ion has the lowest form that any start reached. Other isomers weren't searched for, and may lie lower. Thresholds of attachment aren't checked against measurements."], "members": [{"member": "e⁻ + GeH2I → GeHI⁻ + H (X = H)", "ωB97M-V": 0.37, "PBE0-D3(BJ)": 0.36, "r²SCAN-D4": 0.4, "B2GP-PLYP-D3(BJ)": 0.4, "CCSD(T)": 0.4}, {"member": "e⁻ + GeMe2I → GeMeI⁻ + CH3 (X = Me)", "ωB97M-V": 0.45, "PBE0-D3(BJ)": 0.49, "r²SCAN-D4": 0.34, "B2GP-PLYP-D3(BJ)": 0.49, "CCSD(T)": 0.44}, {"member": "e⁻ + GeCl2I → GeClI⁻ + Cl (X = Cl)", "ωB97M-V": 0.38, "PBE0-D3(BJ)": 0.47, "r²SCAN-D4": 0.52, "B2GP-PLYP-D3(BJ)": 0.43, "CCSD(T)": 0.36}, {"member": "e⁻ + GeBr2I → GeBrI⁻ + Br (X = Br)", "ωB97M-V": -0.28, "PBE0-D3(BJ)": -0.08, "r²SCAN-D4": -0.03, "B2GP-PLYP-D3(BJ)": -0.12, "CCSD(T)": -0.25}], "agreement": {"margin": 0.05, "all methods": {"on_each_member's_sign": {"agree": 3, "disagree": 0, "too_close_to_tell": 1}, "on_each_pair's_order": {"agree": 3, "disagree": 2, "too_close_to_tell": 1}}, "PBE0-D3(BJ) against ωB97M-V": {"on_each_member's_sign": {"agree": 4, "disagree": 0}, "on_each_pair's_order": {"agree": 4, "disagree": 0, "too_close_to_tell": 2}, "mean_difference": 0.08, "mean_absolute_difference_as_percent_of_the_mean_size": 23.0, "mean_absolute_difference_in_changes_between_members_as_percent_of_their_mean_size": 30.9}, "r²SCAN-D4 against ωB97M-V": {"on_each_member's_sign": {"agree": 3, "disagree": 0, "too_close_to_tell": 1}, "on_each_pair's_order": {"agree": 3, "disagree": 2, "too_close_to_tell": 1}, "mean_difference": 0.0775, "mean_absolute_difference_as_percent_of_the_mean_size": 35.8, "mean_absolute_difference_in_changes_between_members_as_percent_of_their_mean_size": 54.1}, "B2GP-PLYP-D3(BJ) against ωB97M-V": {"on_each_member's_sign": {"agree": 4, "disagree": 0}, "on_each_pair's_order": {"agree": 5, "disagree": 0, "too_close_to_tell": 1}, "mean_difference": 0.07, "mean_absolute_difference_as_percent_of_the_mean_size": 18.9, "mean_absolute_difference_in_changes_between_members_as_percent_of_their_mean_size": 18.2}, "CCSD(T) against ωB97M-V": {"on_each_member's_sign": {"agree": 4, "disagree": 0}, "on_each_pair's_order": {"agree": 4, "disagree": 0, "too_close_to_tell": 2}, "mean_difference": 0.0075, "mean_absolute_difference_as_percent_of_the_mean_size": 6.1, "mean_absolute_difference_in_changes_between_members_as_percent_of_their_mean_size": 8.6}}}]}